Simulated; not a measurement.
{"formula": "Tb(NO3)3", "space_group": "P2_1/c", "property": "effective masses", "method": {"name": "r²SCAN+rVV10 without spin–orbit coupling or phonons, as the bare bands' conductivity masses, averaged over each edge's carriers at 300 K", "program": "Our DFT code and BoltzTraP2 26.3.1"}, "notes": ["The layers lie in the bc plane.", "A carrier's mass is the harmonic mean over directions.", "The distance to the next band is the least at one k-point, among the states within 0.1 eV of the edge.", "A density-of-states mass gives the effective density of states at 300 K, and can lie under the conductivity mass where a band isn't parabolic.", "Real 4f levels, which are left out, can lie within the gap, and then take the place of a band edge.", "The remaining notes are on the crystal's structure and ground state.", "Tb is calculated as trivalent, with its 4f electrons held in the core, so their moment and levels are left out. Its PAW file is pslibrary's, regenerated with an added f projector that was set by agreement with VASP.", "Tb's filled 4f level can really lie above the anions' bands, and narrow the gap greatly.", "The gap in r²SCAN+rVV10 is usually too narrow, unless a real 4f level lies inside it."], "caution": "Some of these results are doubtful; see the notes after them.", "values": {"electron_mass_mₑ": 3.8, "electron_masses_by_direction_mₑ": {"along b": 2.5, "at 3° from c": 3.3, "at 3° from the normal to the bc plane": 12}, "electron_mass_within_layers_mₑ": 2.8, "electron_density_of_states_mass_mₑ": 3.4, "effective_density_of_conduction_states_at_300_K_per_cm3": 1.6e+20, "conduction_bottom_at": "Γ", "distance_to_the_next_conduction_band_eV": 0.06, "hole_mass_mₑ": 14, "hole_masses_by_direction_mₑ": {"along c": 9.0, "along b": 12, "normal to the bc plane": 36}, "hole_mass_within_layers_mₑ": 10, "hole_density_of_states_mass_mₑ": 12, "effective_density_of_valence_states_at_300_K_per_cm3": 1e+21, "valence_top_at": "Γ", "distance_to_the_next_valence_band_eV": 0.0}, "structure": {"cell": {"a": 10.869, "b": 6.116, "c": 9.584, "beta": 93.12}, "sites": [["Tb", "4e", 0.2381, 0.1782, 0.2109], ["N", "4e", 0.0073, 0.1118, 0.6715], ["N", "4e", 0.2897, 0.7291, 0.1944], ["N", "4e", 0.3845, 0.2144, 0.9689], ["O", "4e", 0.0471, 0.2364, 0.5805], ["O", "4e", 0.0778, 0.0698, 0.777], ["O", "4e", 0.0978, 0.5345, 0.8422], ["O", "4e", 0.2224, 0.6788, 0.601], ["O", "4e", 0.2655, 0.2299, 0.9564], ["O", "4e", 0.3148, 0.5317, 0.1864], ["O", "4e", 0.3327, 0.6585, 0.7944], ["O", "4e", 0.4296, 0.1546, 0.0841], ["O", "4e", 0.4432, 0.2391, 0.3677]], "relaxed_in": "r²SCAN+rVV10", "starting_structure": "a calculated one from the Materials Project"}, "ground_state": {"method": "r²SCAN+rVV10", "program": "our DFT code", "energy_above_hull_meV_per_atom": 0, "magnetic_order_without_4f_moments": "none"}, "notes_on_the_results": {"on_the_method": {"known_error": "We have no test on bands as narrow as its electrons' and holes', whose masses depend strongly on the functional, and whose real carriers often hop as small polarons."}}, "run_times": {"this_property": ["Our DFT code, r²SCAN+rVV10 single point with band energies, 6 runs (52 atoms, 18 k-points): from 8 s (bands at 1 k-point) to 88 s (bands at 203 k-points) on 16 vCPUs (AMD EPYC), summing to 5.1 min.", "BoltzTraP2, band interpolation and Boltzmann transport (52 atoms, 15 bands, 265 irreducible k-points): 6 s on 4 vCPUs (AMD EPYC).", "Together these used 82 vCPU-minutes."]}}